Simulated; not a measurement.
{"step": "CH3NH* → CH3* + NH*", "face": "TiN(100)", "about": "Part of a network of reactions for the thermal atomic layer deposition of TiN on itself. The slab was cut from the crystal at rev-vdW-DF2's lattice (a = 4.230 Å), and is 6.4 Å thick, with its lowest 50% of atoms held and N and Ti outermost. In rev-vdW-DF2 it had the lowest surface energy of 6 endings with the film's own formula, of 6 low-index faces that aren't polar, each in its smallest cell. In rev-vdW-DF2's tests of this slab with Cl, CO and an adatom, a finer k-mesh than the energies' moved an energy of adsorption by up to 0.03 eV (1.4%), a wider cell (where the site was the same) by 0.010 eV (0.5%), and more held layers by 0.12 eV (6.2%), where the percentages are of those energies' mean size. Its low work function can bring the program's warning of density in the vacuum, but 7.5 Å more vacuum moved the energies of NH₃, NH₂ and Br by under 0.001 eV (0.1% of their binding). Vibrations are taken on a rigid slab, so by the reduced mass the stretch of a bond to one of its N, other than H's, can be a quarter or more too low.", "method": "Plane-wave PAW DFT in our DFT code. rev-vdW-DF2 made the structures and vibrations, from starts that learned potentials proposed, and r²SCAN+rVV10, optB88-vdW and RPBE are single points on those structures. optB88-vdW is close kin to rev-vdW-DF2, so their agreement shows little, and RPBE has no dispersion, so it binds large fragments too weakly. A star marks what is adsorbed. Each fragment is alone in its cell on a clean face, where a film that grows is crowded and rough. Energies are electronic, with no zero-point energy unless they say so. The slab is Ti48N48, with its lowest 48 atoms held, in a cell of 1.07 nm² by 22.5 Å, with a dipole correction. Its k-mesh is 2×2 shifted for structures and 3×3 for energies, which are extrapolated from a Gaussian smearing of 0.2 eV. Each energy had a search for lower electronic states. rev-vdW-DF2's also tested for a magnet, and the other methods have spin only where it found one. Wavenumbers are with the slab held still, so by the reduced mass the stretch of a bond to one of its atoms is too low, by up to about half where that atom is much the lighter. Reactants and products are each at their lowest found, and apart, from runs that aren't among those timed here. Atoms count as bonded within 1.22 times the sum of their covalent radii plus 0.1 Å, and hollows of different stacking aren't told apart.", "search": "The learned potential PET-MAD began 18 scans and 40 guesses with the bonds half made, and refined the lowest, which it also tried at 24 other places. Another learned potential climbed from 32 copies of the lowest tops. DFT tried 3 of the lowest paths, and a lower one may exist. Moves between sites and conformers are taken to be faster than the step. One calculator jumped between all these structures, which is the likely cause of any warning on its trajectory's energy.", "known_errors": ["Against 15 barriers of small molecules on Ru, Rh, Ir and NiAl, derived from measurements (three are those of functionals that match molecular beams, one of them RPBE), the mean absolute error was 0.41 eV (46% of the mean size) in rev-vdW-DF2, 0.50 (55%) in r²SCAN+rVV10, 0.35 (39%) in optB88-vdW and 0.16 (18%) in RPBE. On average rev-vdW-DF2 put the 7 from the gas 0.56 eV (77%) too low, the 5 splittings on the surface 0.29 eV (31%) too low and the 3 recombinations 0.28 eV (22%) too high. In rev-vdW-DF2, 29 differences between them of over 0.2 eV (0.87 on average) were 58% off, and 86% had the right sign. So rev-vdW-DF2 missed our pass mark (0.2 eV and 25%, with differences under 50% off and 85% right in sign). RPBE met it. Trends between faces are barely tested. No measured case had a halogen, a precursor or a large ligand, or was on Mo or a silicide.", "A random 162 steps were searched again on PET-MAD alone, about three times as hard and from another seed. In rev-vdW-DF2 its top was over 0.1 eV lower (about 14% of a typical barrier) in 24, and that much higher in 11. Only 10 of the lower ones were converged saddles that lead to the products, and those were at most 0.5 eV lower.", "As a test of the program alone, VASP made r²SCAN+rVV10 single points on the same structures for 1099 steps of smaller fragments without spin. Its barriers differed from our DFT code's by a mean 0.004 eV (0.6% of their mean size), and by at most 0.03."], "outcome": "The top is a saddle that was converged on DFT's forces, with a negative curvature along its mode. DFT relaxations from its two sides gave the structures before and after it. Those could stop at 0.05 eV/Å, so either may be a shelf and no true minimum.", "top_above_the_reactants_eV": {"rev-vdW-DF2": 2.46, "r²SCAN+rVV10": 2.46, "optB88-vdW": 2.39, "RPBE": 2.53, "range": "0.14 eV, 6% of their mean size (0.07 eV without RPBE)"}, "reaction_energy_eV": {"rev-vdW-DF2": 0.72, "r²SCAN+rVV10": 0.5, "optB88-vdW": 0.58, "RPBE": 0.52, "range": "0.22 eV, 38% of their mean size (0.22 eV without RPBE)", "signs": "agree"}, "rates": {"about": "By transition-state theory, at kT/h over the highest in free energy of the top and the two sides, with no tunnelling, diffusion or count of equivalent paths. Where two fragments meet, a constant is per site, and is to be multiplied by both coverages. The adsorbate's atoms vibrate harmonically on a rigid slab, with imaginary modes and those under 50 cm⁻¹ raised to that, which understates the entropy of what is loosely bound.", "°C": [200, 300, 400], "forward": {"rev-vdW-DF2_zero_point_change_to_the_top_eV": -0.15, "rev-vdW-DF2_prefactor_over_the_top_at_300_°C_per_s": "5.7e+12", "log10_rate_constant_per_s": {"rev-vdW-DF2": [-12.0, -7.6, -4.5], "r²SCAN+rVV10": [-12.0, -7.6, -4.5], "optB88-vdW": [-11.3, -7.0, -4.0], "RPBE": [-12.7, -8.2, -5.0], "range": [1.4, 1.2, 1.0], "range_without_RPBE": [0.7, 0.6, 0.5]}}, "backward": {"rev-vdW-DF2_zero_point_change_to_the_top_eV": -0.01, "rev-vdW-DF2_prefactor_over_the_top_at_300_°C_per_s": "2.6e+12", "log10_rate_constant_per_s": {"rev-vdW-DF2": [-6.0, -2.8, -0.5], "r²SCAN+rVV10": [-8.4, -4.8, -2.2], "optB88-vdW": [-6.8, -3.5, -1.1], "RPBE": [-8.9, -5.1, -2.5], "range": [2.9, 2.3, 2.0], "range_without_RPBE": [2.4, 2.0, 1.7]}}}, "in_rev-vdW-DF2": {"apart": {"CH3NH*": "N to 1 Ti", "CH3*": "C to 1 Ti", "NH*": "N to 1 Ti"}, "along_the_path": {"before": {"eV_against_the_top_on_the_structures_mesh": -2.47, "parting_C1–N5_Å": 1.45, "bonded": "N to 1 Ti"}, "top": {"eV_against_the_top_on_the_structures_mesh": 0.0, "parting_C1–N5_Å": 2.13, "bonded": "C to 1 Ti; H to 1 Ti; N to 1 Ti"}, "after": {"eV_against_the_top_on_the_structures_mesh": -1.55, "parting_C1–N5_Å": 3.36, "bonded": "C to 1 Ti; N to 1 Ti"}}, "at_the_top": {"bonds_to_the_slab_Å": {"C1–Ti(s)": [2.52], "H4–Ti(s)": [2.04], "N5–Ti(s)": [1.8]}, "own_bonds_Å": {"C1–H2": 1.09, "C1–H3": 1.09, "C1–H4": 1.13, "N5–H6": 1.02}, "bader_charge_e": -0.84, "bader_charges_e": {"C1": -0.12, "H2": 0.02, "H3": 0.01, "H4": -0.07, "N5": -1.04, "H6": 0.35}, "work_function_eV": {"clean": 3.17, "with_it": 3.35}, "d_band_centre_of_the_bonded_atoms_when_clean_eV": 0.79, "moment_of_the_cell_μB": 0.44, "largest_move_of_a_slab_atom_Å": 0.46, "wavenumbers_cm-1": "587i 95 117 165 186 192 331 589 590 700 808 1112 1313 1417 2602 3020 3109 3468", "structure_Å": "C1 0.00 0.00 2.41; H2 0.44 0.81 3.00; H3 -0.58 -0.72 2.99; H4 0.86 -0.57 1.94; N5 -1.75 1.17 2.09; H6 -1.90 1.26 3.10; Ti(s) 0.50 -0.33 -0.04; Ti(s) -1.96 1.31 0.31"}}, "run_times": ["a search for a fragment's poses with the learned potential PET-MAD (102 atoms): 128 s on 16 vCPUs (AMD EPYC).", "a search for a step's saddles with the learned potential PET-MAD (102 atoms): 2,415 s on 16 vCPUs (Intel Xeon).", "rev-vdW-DF2 search for a saddle and its ends in our DFT code, with the learned potential PET-MAD choosing the steps, 2 runs (102 atoms): 444 to 1,291 s each on 16 vCPUs (AMD EPYC, Intel Xeon).", "rev-vdW-DF2 relaxation of a slab in our DFT code (96 atoms): 72 s on 16 vCPUs (Intel Xeon).", "rev-vdW-DF2 single point on a slab in our DFT code, with a search for lower electronic states, 3 runs (96 to 102 atoms): 50 to 824 s each on 16 vCPUs (AMD EPYC, Intel Xeon).", "r²SCAN+rVV10 single point on a slab in our DFT code, with a search for lower electronic states (96 atoms): 131 s on 16 vCPUs (AMD EPYC).", "optB88-vdW single point on a slab in our DFT code, with a search for lower electronic states (96 atoms): 105 s on 16 vCPUs (Intel Xeon).", "RPBE single point on a slab in our DFT code, with a search for lower electronic states (96 atoms): 47 s on 16 vCPUs (Intel Xeon).", "searches for saddles and their ends with a learned potential, and not DFT (102 atoms): 21 s on one shared H100.", "r²SCAN+rVV10 single point on a slab in our DFT code, with a search for lower electronic states (102 atoms): 288 s on 32 vCPUs (Intel Xeon).", "optB88-vdW single point on a slab in our DFT code, with a search for lower electronic states (102 atoms): 627 s on 32 vCPUs (Intel Xeon).", "RPBE single point on a slab in our DFT code, with a search for lower electronic states (102 atoms): 186 s on 32 vCPUs (Intel Xeon).", "rev-vdW-DF2 force constants of an adsorbate by finite differences in our DFT code (102 atoms): 900 s on 16 vCPUs (Intel Xeon)."]}